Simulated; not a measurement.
{"formula": "HfB2", "space_group": "P6/mmm", "property": "the elastic constants, and the bulk, shear and Young's moduli", "method": {"name": "small strains, starting from the crystal as relaxed in revPBE+D3", "program": "our DFT code", "run_in": "revPBE+D3", "as_run": ["Our DFT code strained the relaxed crystal, in revPBE+D3."], "in_general": "The cell is strained slightly along each independent direction, its atoms are relaxed, and the elastic constants are read from the stresses, in the ground state's own method and magnetic order. The moduli are Hill's means for a dense polycrystal at 0 K. They say how a perfect crystal gives at first, and nothing of when it yields or breaks. Our DFT code, VASP or ABINIT gives the forces and stresses, and our own scripts fit the constants to them. Outside our DFT code they also relax the atoms, and they correct VASP's stress for its cutoff."}, "notes": ["Our DFT code strained the relaxed crystal, in revPBE+D3."], "structure": {"cell": {"a": 3.114, "c": 3.443}, "sites": [["Hf", "1a", 0, 0, 0], ["B", "2d", "1/3", "2/3", 0.5]], "relaxed_in": "revPBE+D3", "starting_structure": "a measured one from the Crystallography Open Database"}, "values": {"bulk_modulus_in_GPa": 263, "shear_modulus_in_GPa": 263, "Young's_modulus_in_GPa": 592}, "notes_on_the_results": {"notes": ["Elastic constants in GPa (atoms relaxed under strains of about 2%, x along a and y in the plane of a and b): C₁₁ = 637, C₁₂ = 61.1, C₁₃ = 127, C₃₃ = 469, C₄₄ = 287.", "A polycrystal, by Hill's mean: bulk modulus 263 GPa, shear modulus 263 GPa, Young's modulus 592 GPa, Poisson's ratio 0.12."]}, "run_times": {"this_calculation": ["Our DFT code, revPBE+D3 relaxation in a fixed cell for the elastic constants, 2 runs (3 atoms, 12,096 k-points, 1 step): 3 s each on 4 vCPUs (AMD EPYC).", "Our DFT code, revPBE+D3 relaxation in a fixed cell for the elastic constants, 2 runs (3 atoms, 12,096 k-points, 3 steps): 11 to 27 s each on 16 vCPUs (AMD EPYC).", "Together these used 11 vCPU-minutes."]}}